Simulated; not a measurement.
{"property": "hyperfine couplings of a paramagnetic defect, as ESR and ENDOR would see them", "host": "wurtzite GaN", "formula": "GaN", "defect": "Fe on a site of Ga next to Sn on a site of Ga", "symbol": "Fe_Ga–Sn_Ga", "charge": 1, "spin_S": "5/2", "method": "Every coupling is calculated by DFT, and not measured, in the plane-wave PAW program VASP 6.6.1 (a patched build), with the tensors as in Szász, Hornos, Marsman and Gali (Phys. Rev. B 88, 075202). Each is under its method's name: the screened hybrid HSE06; DD-PBE0, an unscreened hybrid with a share of 1/ε∞ = 0.184 of exact exchange (with ε∞ from r²SCAN in our DFT code); the meta-GGA r²SCAN; or the GGA PBEsol. With less exact exchange a trapped carrier tends to spread further. The cell has 156 sites, on r²SCAN's lattice from our DFT code, with the Γ point alone, a cutoff of 405 eV and the PAW files Fe_pv, Ga_d_GW, N and Sn_d_GW. The starting structure and the spin came from an earlier search over sites, shapes and spins, in r²SCAN and HSE06 in our DFT code. HSE06 relaxed it at that spin, aiming at forces under 0.05 eV/Å. Each method was then made self-consistent at that one structure and spin, from HSE06's orbitals. To show the one k-point's error, which is probably smaller in the hybrids, PBEsol was also run on a 2×2×2 Monkhorst–Pack mesh. The contact term includes VASP's perturbative term for the core's polarisation at Fe and N, which VASP finds with a GGA's potential in every method. It leaves out the frozen core's polarisation at Ga and Sn. No zero-field splitting is given, since this method can't give one for spins on heavier atoms or on separate anions. The calculation is scalar-relativistic, with no spin–orbit coupling, and so has no g shift and no orbital term. It has no vibrations either. Nuclear spins, moments and abundances are from EasySpin's table, after Stone (IAEA INDC(NDS)-0658 and 0650).", "lab_check": "For transition-metal guests' own nuclei, the method missed its check against 28 measured couplings: HSE06's median error in a coupling's size was 39%, with 8 within 30%. DD-PBE0's was 39%, r²SCAN's 51% and PBEsol's 48%. Even the 16 d³ and d⁵ ions of V to Fe, which have little orbital moment, were all too small in size in HSE06, by 30 to 57%. The 5 d⁷ and d⁸ ions of Co, Ni and Cu, whose orbital term is left out, were all too large, by 15 to 216%. For nuclei other than transition-metal guests' own, the method passed its check against 73 measured couplings of 45 centres: HSE06's median error in a coupling's size was 7%, with 65 within 30%. DD-PBE0's was 7%, r²SCAN's 10% and PBEsol's 19%. HSE06's median error in 16 measured quadrupole couplings' sizes was 8%, and 58 of 71 centres had the point group of their source's model. Signs weren't checked, and many of the measured values were read from abstracts or from others' tables. Another 8 measured centres have no finished calculation.", "known_error": "In tests in HSE06 on a few centres, the largest coupling of the atom with the most spin changed by up to 7% in a cell twice as large (5 centres, in SiC, AlN, Si₃N₄ and HfO₂), by up to 3% with a higher cutoff and finer grids (9 centres), and by under 1% when relaxed further (10). In the first two of those tests, weaker couplings changed by up to 11% and 6%. All of those were at the Γ point. For five more centres in smaller cells of InGaZnO₄, In₂O₃ and ZnO, three of them at a mean-value point, the higher cutoff and finer grids changed none by over 4%. In narrower gaps the spin reaches further, and the errors are larger: for Se⁺ in Si, in PBEsol, 512 sites on a mesh changed the nearest Si's coupling by about 20%, and a weaker one by over a factor of two. Each PAW file was tested on a few small radicals or free ions, against all-electron X2C in PySCF in the same functional, with the coupling's operator by our own code. Each isotope below has VASP's error in a for the worst test with s-like spin, and for the worst with pure p or d spin, whose a comes from polarisation alone, where there was such a test. Those errors are percentages of the all-electron HSE06 value, and a positive one lies on the side away from zero. With p or d spin, much of r²SCAN's and PBEsol's difference from HSE06 in a is this error in the core's treatment, so b and the atoms' spins compare the functionals more fairly. The field gradients weren't tested in that way. Quadrupole couplings of B, Zn, Ga, Ge and In may be somewhat off. Searching 61 defects again, with three times the random moves, found a lower state at 7 of their 183 stable charges (4%).", "definitions": "Couplings are for H = S·A·I, with the state's whole spin S, and include the sign of the isotope's magnetic moment. The isotropic part a is the contact term. The axial part b is half of the dipolar principal value of largest size, so an axial tensor has a + 2b along its axis and a − b across it. At g = 2, 28.0 MHz splits a line by 1 mT. Vzz is the electric field gradient's principal value of largest size, and η is |Vxx − Vyy|/|Vzz|. In the methods other than HSE06, b and Vzz are from the principal values whose axes lie nearest to HSE06's. An atom's spin is the net spin, in electrons, of all the space that is nearer to it than to any other atom, so a vacancy's is shared among its neighbours. The parts by angular momentum are those within its PAW sphere, which misses much of a diffuse orbital and can take in some of a neighbour's. Places are in Å from the defect's middle. They and the axes are in the Cartesian frame of the primitive cell below. A small v is a vacancy.", "notes": ["Spin lies in the d shell of Fe. Except in high-spin d⁵ and octahedral d³, the missing orbital term can change its couplings by up to a factor of three, or even their sign."], "structure_in_HSE06": {"in_words": "One Fe lies on a 4-fold site of Ga, with 4 N at 1.95 to 1.99 Å. One Sn lies on a 4-fold site of Ga, with 4 N at 2.03 to 2.04 Å. Those two atoms are 3.24 Å apart.", "atoms_as_element_x_y_z_spin": ["Fe -0.81 0.47 1.32 4.13", "Sn 0.81 -0.47 -1.32 0.01", "N -0.79 0.45 3.27 0.18", "N -2.39 -0.47 0.64 0.17", "N -0.78 2.31 0.64 0.17", "N 0.83 -0.48 0.72 0.14", "N 2.48 0.49 -1.98 0.00", "N 0.81 -2.40 -1.98 0.00", "N -0.86 0.49 -1.98 0.00"]}, "spin_on_all_atoms_by_element": {"HSE06": {"Fe": 4.13, "Ga": 0.1, "N": 0.76, "Sn": 0.01}, "DD-PBE0": {"Fe": 4.06, "Ga": 0.11, "N": 0.81, "Sn": 0.01}, "r²SCAN": {"Fe": 3.99, "Ga": 0.12, "N": 0.88, "Sn": 0.01}, "PBEsol": {"Fe": 3.82, "Ga": 0.17, "N": 1.0, "Sn": 0.01}, "PBEsol on the mesh": {"Fe": 3.82, "Ga": 0.17, "N": 0.99, "Sn": 0.01}}, "isotopes": {"¹¹⁹Sn": {"I": "1/2", "γ/2π_MHz/T": -15.966, "natural_abundance_percent": 8.59, "tests_on_radicals": {"with s-like spin": {"all_electron_a_in_HSE06_MHz": -4108, "VASP's_error_percent": {"HSE06": -2, "r²SCAN": -3, "PBEsol": 4}}, "with pure p spin": {"all_electron_a_in_HSE06_MHz": -1134, "VASP's_error_percent": {"HSE06": -9, "r²SCAN": -22, "PBEsol": 8}}, "VASP's_error_in_b_in_HSE06_percent": 0}}, "⁵⁷Fe": {"I": "1/2", "γ/2π_MHz/T": 1.379, "natural_abundance_percent": 2.119, "tests_on_radicals": {"with pure d spin": {"all_electron_a_in_HSE06_MHz": -40.0, "VASP's_error_percent": {"HSE06": -3, "r²SCAN": 23, "PBEsol": 2}}}}, "⁶⁹Ga": {"I": "3/2", "γ/2π_MHz/T": 10.248, "Q_barn": 0.171, "natural_abundance_percent": 60.108, "tests_on_radicals": {"with s-like spin": {"all_electron_a_in_HSE06_MHz": 1783, "VASP's_error_percent": {"HSE06": -1, "r²SCAN": -3, "PBEsol": 0}}, "with pure p spin": {"all_electron_a_in_HSE06_MHz": -310, "VASP's_error_percent": {"HSE06": 22, "r²SCAN": 31, "PBEsol": 5}}, "VASP's_error_in_b_in_HSE06_percent": -2}}, "¹⁴N": {"I": "1", "γ/2π_MHz/T": 3.078, "Q_barn": 0.02044, "natural_abundance_percent": 99.632, "tests_on_radicals": {"with s-like spin": {"all_electron_a_in_HSE06_MHz": 127, "VASP's_error_percent": {"HSE06": 2, "r²SCAN": 13, "PBEsol": 5}}, "with pure p spin": {"all_electron_a_in_HSE06_MHz": 26.2, "VASP's_error_percent": {"HSE06": 6, "r²SCAN": 67, "PBEsol": 22}}, "VASP's_error_in_b_in_HSE06_percent": 3}}}, "about_the_shells": "No symmetry was imposed on the runs. The approximate point group has those of the crystal's operations that keep the nearby atoms within 0.07 Å (0.2 Å in a flexible network, if its bonds match), and the main spins and their couplings within 15%, in HSE06 or on a mesh if one was run. Spins and tensors are averaged over it, since the supercell and its k-point often have less symmetry than the defect. Where they split like nuclei by more than that, the group found is too low. A shell is the nuclei of one element that lie about as far from the defect's middle and whose principal values match within about 5% of the largest, by symmetry or by chance. Its values are their mean, and its place, neighbours and axis are those of one of them. Only the defect's own atoms, those with the most spin and the most strongly coupled are given, and none that lies nearly as close to the defect's image in the next cell. The values are for one frozen structure, whose spin can be gathered on fewer atoms than ESR finds. A real centre that hops or tunnels between like distortions shows their average, and one on another of the host's sites may differ.", "approximate_point_group": "Cs", "shells": [{"nucleus": "¹¹⁹Sn", "count": 1, "role": "the defect's own", "place_Å": "0.81 -0.47 -1.32", "from_the_nearest_atom_with_the_most_spin_Å": 3.24, "neighbours": "4 N at 2.03 to 2.04 Å", "spin_on_each_atom": {"HSE06": 0.007, "DD-PBE0": 0.008, "r²SCAN": 0.009, "PBEsol": 0.012, "PBEsol on the mesh": 0.013}, "spin_in_its_sphere_in_HSE06": {"s": 0.002, "p": 0.004, "d": 0.004, "f": 0.002}, "isotropic_a_MHz": {"HSE06": -19.6, "DD-PBE0": -22.4, "r²SCAN": -25.2, "PBEsol": -35.6, "PBEsol on the mesh": -37.7}, "axial_b_MHz": {"HSE06": -2.17, "DD-PBE0": -2.32, "r²SCAN": -2.23, "PBEsol": -2.72, "PBEsol on the mesh": -2.73}, "principal_values_in_HSE06_MHz": [-23.9, -18.3, -16.5], "axis_of_b_in_HSE06": "0.08 -0.05 1.00"}, {"nucleus": "⁵⁷Fe", "count": 1, "role": "the defect's own and the one with the most spin in HSE06", "place_Å": "-0.81 0.47 1.32", "neighbours": "4 N at 1.95 to 1.99 Å", "spin_on_each_atom": {"HSE06": 4.133, "DD-PBE0": 4.064, "r²SCAN": 3.989, "PBEsol": 3.822, "PBEsol on the mesh": 3.823}, "spin_in_its_sphere_in_HSE06": {"s": 0.017, "p": 0.091, "d": 3.931}, "isotropic_a_MHz": {"HSE06": -15.2, "DD-PBE0": -14.4, "r²SCAN": -10.7, "PBEsol": -11.1, "PBEsol on the mesh": -11.1}, "core's_part_of_a_in_HSE06_MHz": -27.3, "axial_b_MHz": {"HSE06": 0.04, "DD-PBE0": 0.04, "r²SCAN": 0.05, "PBEsol": 0.04, "PBEsol on the mesh": 0.04}, "principal_values_in_HSE06_MHz": [-15.3, -15.2, -15.1]}, {"nucleus": "⁶⁹Ga", "count": 2, "place_Å": "-0.80 2.34 -1.30", "from_the_nearest_atom_with_the_most_spin_Å": 3.23, "neighbours": "4 N at 1.92 to 1.97 Å", "spin_on_each_atom": {"HSE06": 0.01, "DD-PBE0": 0.011, "r²SCAN": 0.011, "PBEsol": 0.014, "PBEsol on the mesh": 0.015}, "spin_in_its_sphere_in_HSE06": {"s": 0.002, "p": 0.005, "d": 0.003}, "isotropic_a_MHz": {"HSE06": 6.98, "DD-PBE0": 7.71, "r²SCAN": 8.33, "PBEsol": 11.2, "PBEsol on the mesh": 11.3}, "axial_b_MHz": {"HSE06": 1.07, "DD-PBE0": 1.13, "r²SCAN": 1.14, "PBEsol": 1.33, "PBEsol on the mesh": 1.33}, "principal_values_in_HSE06_MHz": [9.12, 6.27, 5.55], "axis_of_b_in_HSE06": "0.01 -0.11 0.99", "quadrupole_coupling_eQVzz/h_MHz": {"HSE06": 10.1, "DD-PBE0": 9.92, "r²SCAN": 9.49, "PBEsol": 8.98, "PBEsol on the mesh": 8.87}, "η_in_HSE06": 0.95}, {"nucleus": "⁶⁹Ga", "count": 2, "place_Å": "0.81 3.22 1.29", "from_the_nearest_atom_with_the_most_spin_Å": 3.19, "neighbours": "4 N at 1.94 to 1.95 Å", "spin_on_each_atom": {"HSE06": 0.009, "DD-PBE0": 0.01, "r²SCAN": 0.011, "PBEsol": 0.014, "PBEsol on the mesh": 0.015}, "spin_in_its_sphere_in_HSE06": {"s": 0.002, "p": 0.004, "d": 0.004}, "isotropic_a_MHz": {"HSE06": 5.9, "DD-PBE0": 6.54, "r²SCAN": 6.8, "PBEsol": 9.43, "PBEsol on the mesh": 10.5}, "axial_b_MHz": {"HSE06": 0.97, "DD-PBE0": 1.03, "r²SCAN": 1.03, "PBEsol": 1.22, "PBEsol on the mesh": 1.21}, "principal_values_in_HSE06_MHz": [7.84, 5.33, 4.55], "axis_of_b_in_HSE06": "0.79 0.55 0.28", "quadrupole_coupling_eQVzz/h_MHz": {"HSE06": -2.67, "DD-PBE0": -2.69, "r²SCAN": -2.7, "PBEsol": -2.82, "PBEsol on the mesh": -2.79}, "η_in_HSE06": 0.53}, {"nucleus": "⁶⁹Ga", "count": 2, "place_Å": "-2.38 3.22 1.29", "from_the_nearest_atom_with_the_most_spin_Å": 3.17, "neighbours": "4 N at 1.94 to 1.95 Å", "spin_on_each_atom": {"HSE06": 0.009, "DD-PBE0": 0.01, "r²SCAN": 0.011, "PBEsol": 0.015, "PBEsol on the mesh": 0.015}, "spin_in_its_sphere_in_HSE06": {"s": 0.002, "p": 0.004, "d": 0.004}, "isotropic_a_MHz": {"HSE06": 5.65, "DD-PBE0": 6.26, "r²SCAN": 6.44, "PBEsol": 8.94, "PBEsol on the mesh": 10.1}, "axial_b_MHz": {"HSE06": 0.97, "DD-PBE0": 1.03, "r²SCAN": 1.04, "PBEsol": 1.24, "PBEsol on the mesh": 1.23}, "principal_values_in_HSE06_MHz": [7.59, 5.08, 4.29], "axis_of_b_in_HSE06": "0.77 -0.57 -0.27", "quadrupole_coupling_eQVzz/h_MHz": {"HSE06": 3.47, "DD-PBE0": 3.55, "r²SCAN": 3.56, "PBEsol": 3.92, "PBEsol on the mesh": 3.89}, "η_in_HSE06": 0.84}, {"nucleus": "¹⁴N", "count": 1, "place_Å": "0.83 -0.48 0.72", "from_the_nearest_atom_with_the_most_spin_Å": 1.99, "neighbours": "2 Ga at 1.96 Å, 1 Fe at 1.99 Å and 1 Sn at 2.04 Å", "spin_on_each_atom": {"HSE06": 0.143, "DD-PBE0": 0.151, "r²SCAN": 0.162, "PBEsol": 0.175, "PBEsol on the mesh": 0.173}, "spin_in_its_sphere_in_HSE06": {"s": 0.01, "p": 0.084}, "isotropic_a_MHz": {"HSE06": 5.31, "DD-PBE0": 5.25, "r²SCAN": 6.52, "PBEsol": 4.92, "PBEsol on the mesh": 5.0}, "core's_part_of_a_in_HSE06_MHz": -1.26, "axial_b_MHz": {"HSE06": 0.97, "DD-PBE0": 0.99, "r²SCAN": 1.02, "PBEsol": 0.97, "PBEsol on the mesh": 0.97}, "principal_values_in_HSE06_MHz": [7.24, 4.44, 4.24], "axis_of_b_in_HSE06": "0.84 -0.48 -0.26", "quadrupole_coupling_eQVzz/h_MHz": {"HSE06": 1.22, "DD-PBE0": 1.19, "r²SCAN": 1.13, "PBEsol": 1.1, "PBEsol on the mesh": 1.09}, "η_in_HSE06": 0.76}, {"nucleus": "⁶⁹Ga", "count": 1, "place_Å": "0.81 -0.47 3.89", "from_the_nearest_atom_with_the_most_spin_Å": 3.18, "neighbours": "4 N at 1.95 Å", "spin_on_each_atom": {"HSE06": 0.009, "DD-PBE0": 0.011, "r²SCAN": 0.011, "PBEsol": 0.015, "PBEsol on the mesh": 0.015}, "spin_in_its_sphere_in_HSE06": {"s": 0.001, "p": 0.006, "d": 0.004}, "isotropic_a_MHz": {"HSE06": 4.76, "DD-PBE0": 5.31, "r²SCAN": 5.76, "PBEsol": 7.93, "PBEsol on the mesh": 8.35}, "axial_b_MHz": {"HSE06": 1.15, "DD-PBE0": 1.23, "r²SCAN": 1.26, "PBEsol": 1.49, "PBEsol on the mesh": 1.49}, "principal_values_in_HSE06_MHz": [7.05, 3.96, 3.26], "axis_of_b_in_HSE06": "0.80 -0.46 0.38", "quadrupole_coupling_eQVzz/h_MHz": {"HSE06": 2.02, "DD-PBE0": 2.18, "r²SCAN": 2.27, "PBEsol": 2.8, "PBEsol on the mesh": 2.82}, "η_in_HSE06": 0.02}, {"nucleus": "¹⁴N", "count": 2, "place_Å": "-0.78 2.31 0.64", "from_the_nearest_atom_with_the_most_spin_Å": 1.96, "neighbours": "3 Ga at 1.95 Å and 1 Fe at 1.96 Å", "spin_on_each_atom": {"HSE06": 0.168, "DD-PBE0": 0.178, "r²SCAN": 0.19, "PBEsol": 0.205, "PBEsol on the mesh": 0.203}, "spin_in_its_sphere_in_HSE06": {"s": 0.009, "p": 0.103}, "isotropic_a_MHz": {"HSE06": 4.73, "DD-PBE0": 4.59, "r²SCAN": 6.0, "PBEsol": 4.03, "PBEsol on the mesh": 4.12}, "core's_part_of_a_in_HSE06_MHz": -1.57, "axial_b_MHz": {"HSE06": 0.98, "DD-PBE0": 1.0, "r²SCAN": 1.03, "PBEsol": 0.96, "PBEsol on the mesh": 0.96}, "principal_values_in_HSE06_MHz": [6.7, 3.86, 3.65], "axis_of_b_in_HSE06": "0.02 0.94 -0.33", "quadrupole_coupling_eQVzz/h_MHz": {"HSE06": -0.76, "DD-PBE0": -0.73, "r²SCAN": -0.73, "PBEsol": -0.71, "PBEsol on the mesh": -0.7}, "η_in_HSE06": 0.15}], "agreement_between_methods": {"about": "Each is against HSE06. The overlap is 1 − Σ|s − s′|/Σ(|s| + |s′|) over all atoms, and is 1 where their spins are the same. The counts and the mean are over the shells above that have a principal value of 5 MHz or more in HSE06, and the mean is of the changes' sizes, in the principal value whose axis lies nearest to that of HSE06's largest.", "DD-PBE0": {"overlap_of_the_atoms'_spins": 0.99, "shells_with_the_same_sign_of_a": "8 of 8", "same_strongest_shell": true, "mean_change_in_the_largest_principal_value_percent": 7}, "r²SCAN": {"overlap_of_the_atoms'_spins": 0.97, "shells_with_the_same_sign_of_a": "8 of 8", "same_strongest_shell": true, "mean_change_in_the_largest_principal_value_percent": 19}, "PBEsol": {"overlap_of_the_atoms'_spins": 0.94, "shells_with_the_same_sign_of_a": "8 of 8", "same_strongest_shell": true, "mean_change_in_the_largest_principal_value_percent": 40}}, "host_crystal": {"space_group": "P6_3mc", "primitive_cell_Å": ["3.1839 0.0000 0.0000", "-1.5920 2.7574 0.0000", "0.0000 0.0000 5.1846"], "supercell_matrix": [[3, -1, 1], [-2, -3, 2], [1, -2, -2]], "nearest_image_Å": 12.6}, "run_times": ["a rough start in PBEsol or PBEsol+U, an HSE06 relaxation, and the couplings in HSE06 and then in the three other methods, and in PBEsol on a mesh, in VASP (156 atoms): 6,361 s on 32 vCPUs (Intel Xeon)."]}